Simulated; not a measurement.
{"formula": "Tl5V2Cl12", "space_group": "P-1", "property": "magnetic ordering temperature, exchange couplings and magnons", "method": {"name": "r²SCAN+U+rVV10 (U = 1 eV on V) fit to collinear orders' energies, with a classical Monte Carlo", "program": "The DFT code and UppASD 6.0.2", "known_error": "On oxides and fluorides with a U it was mostly too low, and came within a quarter of the measured ordering temperature for 7 of 9 in our first test but only 1 of 11 in a second, where it gave 0.1 to 2 times the measured one, and it was far too high for a ferromagnetic iodide."}, "notes": ["The couplings are from the energies of collinear orders, with the relaxed crystal held. 12 runs were made, in cells of up to 38 atoms. The k-meshes have 16 to 40 points.", "The magnons are from linear spin-wave theory without anisotropy.", "The Curie–Weiss temperature is much rougher than an ordering temperature, and can have the wrong sign where couplings compete.", "A coupling's neighbours are the number of such pairs that an atom of its first site has, on average.", "With the same couplings, quantum spins S would have mean-field and Curie–Weiss temperatures (S + 1)/S times as large as these classical ones.", "With a U the couplings and magnons may still be too strong. Classical spins order too low, which can hide that in the temperature.", "The values leave out spin–orbit coupling.", "The remaining notes are on the crystal's structure and ground state.", "In our tests on five chlorides and bromides, the gap in r²SCAN with a U was up to 1.5 eV too narrow.", "r²SCAN+U+rVV10 can choose the wrong magnetic order, or give one to a crystal that really has none."], "caution": "Some of these results are doubtful; see the notes after them.", "values": {"neel_temperature_K": 91, "mean_field_temperature_K": 223, "curie_weiss_temperature_K": 173, "model_keeps_the_order": true, "magnon_bandwidth_meV": 145, "fastest_magnon_speed_km_per_s": 12, "slowest_magnon_speed_km_per_s": 8.3, "mean_spins_with_what_they_induce_μB": {"V": 1.5}, "chief_couplings": [{"pair": "V–V", "distance_Å": 3.67, "neighbours": 1, "spins": "parallel", "J_meV": 38.3}, {"pair": "V–V", "distance_Å": 6.36, "neighbours": 1, "spins": "parallel", "J_meV": 9.1}, {"pair": "V–V", "distance_Å": 7.5, "neighbours": 2, "spins": "opposed", "J_meV": -3.2}, {"pair": "V–V", "distance_Å": 7.56, "neighbours": 1, "spins": "parallel", "J_meV": 3.8}]}, "structure": {"cell": {"a": 7.502, "b": 7.947, "c": 10.459, "alpha": 76.15, "beta": 78.94, "gamma": 70.4}, "sites": [["Tl", "1a", 0, 0, 0], ["Tl", "2i", 0.1128, 0.1952, 0.4853], ["Tl", "2i", 0.4964, 0.5195, 0.2779], ["V", "2i", 0.4239, 0.1238, 0.1382], ["Cl", "2i", 0.1768, 0.3783, 0.182], ["Cl", "2i", 0.2438, 0.4777, 0.5345], ["Cl", "2i", 0.2237, 0.9424, 0.2378], ["Cl", "2i", 0.3323, 0.1555, 0.9177], ["Cl", "2i", 0.372, 0.7113, 0.9659], ["Cl", "2i", 0.455, 0.919, 0.6646]], "relaxed_in": "r²SCAN+U+rVV10 (U = 1 eV on V)", "starting_structure": "a calculated one from the Alexandria database"}, "ground_state": {"method": "r²SCAN+U+rVV10", "program": "dft", "energy_above_hull_meV_per_atom": 82, "magnetic_order": "antiferromagnetic"}, "notes_on_the_results": {"notes": ["They are fitted to E = −Σ J e·e over pairs of unit vectors, so a positive J favours parallel spins. There are 4 couplings, out to 7.6 Å, which take in those of longer bonds. The fit misses the energies by 2.3 meV per spin, where those energies span 58 meV per spin. So large a misfit could hide weak couplings that matter, so the results are rough.", "All of one atom's couplings add up to: V +57.8 meV. In such a sum each counts as positive where it favours this order. In the model, parallel spins lie 6.5 meV per spin above this order, with the structure held.", "In the model this order is stable against every small turn, so no spiral, canting or other order lies lower.", "The remaining notes are on the crystal's structure and ground state.", "The crystal's relaxation moved far from the starting structure.", "The ground state's band edges weren't searched for again with spin–orbit coupling, so its gap with that may be too wide."]}, "run_times": {"this_property": ["r²SCAN+U+rVV10 single point, 12 runs (spin-polarised): from 37 s (38 atoms, 18 k-points) to 2.0 min (38 atoms, 24 k-points) on 16 vCPUs (Intel Xeon), summing to 15 min.", "UppASD, classical Heisenberg Monte Carlo temperature scan with the model's ground state and spin waves (4 spins and 10 couplings per cell, supercells of some thousands of spins): 13 s on 16 vCPUs (Intel Xeon).", "Together these used 4.0 vCPU-hours."]}}